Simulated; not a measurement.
{"formula": "Ca5Au2Cd", "space_group": "I4/mcm", "property": "electric field gradients and quadrupole couplings", "method": {"name": "r²SCAN", "program": "dft", "known_error": "These runs use's own PAW data, which differ from the ground state's."}, "notes": ["The gradients are for atoms at rest. Vzz is the tensor's principal value of largest size. A coupling is the size of eQVzz/h, for the isotope's tabulated quadrupole moment Q (Stone, IAEA, INDC(NDS)-0833, 2021). A site's number counts its element's sites in the structure's order.", "Spin–orbit coupling is left out, which can move the gradients at and beside Au. In our tests it moved some heavy elements' by next to nothing, and Bi's in Bi₂Se₃ by over half."], "caution": "Some of these results are doubtful; see the notes after them.", "structure": {"cell": {"a": 8.039, "c": 14.533}, "sites": [["Ca", "4c", 0, 0, 0], ["Ca", "16l", 0.1655, 0.6655, 0.1393], ["Au", "8h", 0.3694, 0.8694, 0], ["Cd", "4a", 0, 0, 0.25]], "relaxed_in": "r²SCAN", "starting_structure": "a calculated one from the Materials Cloud three-dimensional crystals database, as copied in the data set Massive Atomic Diversity"}, "values": {"sites": {"Ca1": {"Vzz_1e21_V_per_m2": 1.15, "asymmetry": 0.0, "isotope": "43Ca", "quadrupole_coupling_size_MHz": 1.14, "highest_NQR_line_MHz": 0.243}, "Ca2": {"Vzz_1e21_V_per_m2": 0.3, "asymmetry": 0.04, "isotope": "43Ca", "quadrupole_coupling_size_MHz": 0.296, "highest_NQR_line_MHz": 0.063}, "Au": {"Vzz_1e21_V_per_m2": -10.7, "asymmetry": 0.07, "Vzz_axis": "at right angles to c (towards a neighbouring Au)", "isotope": "197Au", "quadrupole_coupling_size_MHz": 141, "highest_NQR_line_MHz": 70.7}, "Cd": {"Vzz_1e21_V_per_m2": -0.89, "asymmetry": 0.0}}}, "ground_state": {"method": "r²SCAN", "program": "dft", "energy_above_hull_meV_per_atom": 0, "magnetic_order": "none"}, "notes_on_the_results": {"notes": ["Among the atoms of Au, Vzz lies along 2 different directions.", "By Löwdin's projections in the DFT code, Au's d orbitals hold 9.70 electrons, and dxy + dx²−y² − (dxz + dyz)/2 − dz² is 0.00, with z along the axis of Vzz. These counts move charge from anions to cations, so they compare only between sites with like neighbours, and to about 0.03 electron. A positive imbalance makes Vzz more positive, but uneven p orbitals, which aren't counted, often outweigh it.", "The gradient at Au is less sure than the known error says. Those of linear gold(I) were 11 to 38% too small, and those of square-planar gold(III) up to 1.9 mm/s off, most of all where the measured one is near zero.", "At Ca1, Ca2 and Cd, a coarser mesh of k-points may change the gradient by up to a quarter, or by 0.04 × 10²¹ V/m² where it is small."]}, "run_times": {"this_property": ["r²SCAN single point with electric field gradients (16 atoms, 432 k-points): 90 s on 4 vCPUs (Intel Xeon).", "r²SCAN single point with electric field gradients on a coarser k-mesh as a check (16 atoms, 200 k-points): 34 s on 4 vCPUs (Intel Xeon).", "r²SCAN single point (16 atoms, 200 k-points): 42 s on 4 vCPUs (AMD EPYC).", "Together these used 11 vCPU-minutes."]}}